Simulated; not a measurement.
{"formula": "MgH2", "space_group": "Pbcn", "property": "core-level binding energy in X-ray photoemission", "of": {"line": "Mg 2p3/2"}, "method": {"name": "HSE06 without the valence electrons' spin–orbit coupling, with a core electron taken out of one atom in a supercell of 48 atoms, and the valence electrons relaxed (ΔSCF)", "program": "dft", "known_error": "In our tests without moments, this calculation in HSE06 missed 25 measured lines of B to Ti by 0.45 eV on average, mostly on the low side."}, "notes": ["The hole leaves the supercell charged. The DFT code adds 0.72 eV for its periodic images, with the electrons' permittivity of 3.7 that it gives in r²SCAN.", "Counted from the valence band's top, an energy tells as much of that top as of the atom's charge, and a spectrum that is counted from the Fermi level would lie higher.", "The energies are the calculation's own, with no measured line to set their scale. In the supercell, the DFT code's search for a lower state of the electrons was off. Satellites, vibrations and surfaces are left out.", "The remaining notes are on the crystal's structure and ground state.", "The gap in r²SCAN is typically 20 to 30% too narrow, by our tests."], "values": {"binding_energy_from_the_valence_band_top_eV": 48.2, "counted_from": "the valence band's top"}, "structure": {"cell": {"a": 4.474, "b": 5.402, "c": 4.903}, "sites": [["Mg", "4c", 0, 0.1658, 0.25], ["H", "8d", 0.2281, 0.1099, 0.5804]], "relaxed_in": "r²SCAN", "starting_structure": "a calculated one from the Materials Project"}, "ground_state": {"method": "r²SCAN", "program": "dft", "energy_above_hull_meV_per_atom": 0, "magnetic_order": "none"}, "notes_on_the_results": {"notes": ["The same calculation in plain r²SCAN gives 49.94 eV. Part of that difference is the core's own, and alike in all of the element's crystals."]}, "run_times": {"this_property": ["HSE06 single point (12 atoms, 32 k-points): 6 s on 16 vCPUs (Intel Xeon).", "r²SCAN DFPT permittivity and Born charges with their ground state (12 atoms, 96 k-points, further k-points of its own for the field's response): 10 s on 16 vCPUs (Intel Xeon).", "pydefect, image-charge correction: 1 s on 4 vCPUs (Intel Xeon).", "HSE06 ΔSCF core-level binding energy from a ground state and a spin-polarised core-hole run (48 atoms, 2×2×2 k-mesh): 5.0 min on 16 vCPUs (Intel Xeon).", "r²SCAN single point (12 atoms, 32 k-points): 5 s on 4 vCPUs (Intel Xeon).", "r²SCAN ΔSCF core-level binding energy from a ground state and a spin-polarised core-hole run (48 atoms, 2×2×2 k-mesh): 15 s on 16 vCPUs (Intel Xeon).", "Together these used 89 vCPU-minutes."]}}